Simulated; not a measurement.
{"property": "capture of carriers at a defect's level", "host": "bixbyite In₂O₃", "formula": "In2O3", "space_group": "Ia-3", "defect": "As on a site of O", "symbol": "As_O", "level": "(+2/+1)", "series": ["Capture at the levels of As_O in bixbyite In₂O₃", "Capture at the (+2/+1) level of As_O in bixbyite In₂O₃, alone and with a neighbouring defect", "Capture at the (+2/+1) level of defects on a site of O in bixbyite In₂O₃", "Capture at the (+2/+1) level of As on an anion's site, in several hosts"], "method": "Every value is calculated by DFT, and not measured, in our plane-wave PAW DFT code. Each is under its method's name: the screened hybrid HSE06; DD-r²SCAN, which is r²SCAN with a share of 1/ε∞ = 0.232 of unscreened exact exchange; the middle-range hybrid HISS; or plain r²SCAN, whose gap is too narrow. The cell has 160 sites, on r²SCAN's lattice, with one mean-value k-point and smooth cutoffs centred on 510 eV (HSE06 and HISS) and 540 eV (DD-r²SCAN and r²SCAN). Each charge's start came from a search of many sites, shapes and spins in r²SCAN and HSE06. HSE06 relaxed those starts. To find two states that a downhill path joins, one charge's structure is then given the other charge and relaxed. Each method relaxed both states at those spins, and followed each along the line through the minima, with closed shells kept unpolarised. Lower electronic states were searched for at both minima's structures, and not at the other points. The points take a looser SCF tolerance than the default, which moved a test's energy by under 0.2 meV. Where the carrier leaves its orbital on the defect, the difference of the two curves is extended as a straight line. Levels have Kumagai and Oba's correction (Phys. Rev. B 89, 195205), and count from that method's own band edges. The ions beyond the cell are added, as a second vibration that a point charge displaces, to the relaxation energies, Huang–Rhys factors, light, barriers and cross-sections. Cross-sections follow Alkauskas, Yan and Van de Walle (Phys. Rev. B 90, 075202), on each method's anharmonic curves. All take HSE06's electron–phonon coupling with the bands within 26 meV of the edge, uncorrected for the cell's charge, and a point charge's Sommerfeld factor at HSE06's harmonic mean mass. That analysis is by our own code. There is no spin–orbit coupling, dispersion term, vibrational entropy or narrowing of the gap by vibrations.", "lab_check": {"result": "This kind missed most of the marks that were set before it was compared with measurements. Only its levels passed. The figures are HSE06's, mostly for Si, Ge and GaN, and no gate oxide or silicon nitride was checked.", "levels": "Passed in HSE06 and DD-r²SCAN, and missed in the other two. 55 of 57 were found, and missed by 0.13 eV on average (10% of the gap), and by up to 0.67. DD-r²SCAN's missed by 0.13, HISS's by 0.18 and r²SCAN's by 0.28. Differences within a host missed by 0.14 eV, which is 90% of their mean size, though those over 0.2 eV had the right sign in 93% of pairs. The only three in oxides (Ga₂O₃ and ZnO) were all about 0.4 eV too shallow (34 to 71% of their depth). HSE06's gaps of GaN and AlN are 8% too narrow, and the other hybrids' 5 to 16% too wide. Oxides' gaps may be further off.", "relaxation_energies": "Missed. 20 were too large by 0.17 eV on average (53% of the measured mean), as an offset and not a factor, and the other hybrids' were larger still. In GaN about 0.07 eV of that comes from how the measured ones are defined. Changes within a host were good to 28%, and those over 0.1 eV had the right sign in 96% of pairs. Ten phonon energies were 37% too low, largely as they leave out the ions beyond the cell.", "light": "Missed. All 16 energies were too low, by 0.45 eV on average (17%; DD-r²SCAN's missed by 12% and HISS's by 11%) and by up to 1.3 in ZnO, though changes over 0.2 eV within a host all had the right sign. Ten widths in GaN were within 11% on average, but their order was unreliable.", "cross_sections": "Missed badly. 30 of 44 got a value. The 16 that release under three times their relaxation energy were off by a median factor of 10, and by up to 10⁵. The other 14 were off by a median factor of about 6,000, and by up to 10¹⁰ or more, nearly all too low, as were all 7 at attractive centres.", "barriers": "Missed. The cross-sections' own had a value for only 11, which missed by 0.02 eV on average, or as much as their size. Of the 16 classical barriers on the curves, 8 were under 0.1 eV, and the rest were 0.12 to 2.3 eV. So a high barrier or a small cross-section here doesn't show that the real capture is slow."}, "known_error": "A random sample, of 69 levels of 25 defects, was repeated in HSE06 in a cell about twice as large, at one k-point. In gaps over 2 eV the levels moved by 0.3% of the gap on average, the relaxation energies by 1.5% of their mean and the barriers by 5% of theirs. In narrower gaps those were 1.3%, 7% and 27%, the last mostly in a few cases. Cross-sections typically moved under twofold, but at worst by over 10⁵ (in Ge). By the later, fuller set of those repeats, about one in nine distances between the minima, and one in seven Huang–Rhys factors, moved by 10% or more. Searching 26 crossings in all coordinates changed their barriers by about 20% of their mean, and lowered 5 by over 0.1 eV. In a small cell, VASP's HSE06 repeated 172 sums of the two relaxation energies to 0.3% of their mean in the wider gaps, and to 0.5% in the narrower. In one more it ended in another electronic state, and was 55% higher. A barrier that rests on an extended curve is rough. Searching 47 defects again, with three times the random moves, found a state that was over 0.1 eV lower at 5 of their 154 stable charges (3%), all in oxides.", "definitions": "Q is the mass-weighted distance along the straight line from the higher charge's minimum (x = 0) to the lower's (x = 1). A charge's relaxation energy is its energy at the other's structure above its own minimum. Its phonon energy is from the cell's curvature along Q about that minimum, and its Huang–Rhys factor counts the phonons in its relaxation. A barrier on the curves is the least classical energy at which the two states meet, with the carrier at its band's edge. Tunnelling or a crossing off the line can make a real activation energy far lower, and a repulsive centre's field adds to it. Marcus's is (released − λ)²/4λ, for the mean relaxation energy λ, where the two are within twofold. A capture is inverted if it releases more than the final charge's relaxation energy. Light's energies are vertical ones, between the level and that band's edge. They're given where they lie in the gap and both charges keep the carrier on the defect, and don't show that it glows. A width is at half height, for a Gaussian. It takes one vibration along the line for all those in the cell, and so is narrower than they would give wherever soft and stiff ones both take part. A cross-section is for direct capture by many phonons alone, into one final structure, and is the coefficient over √(3kT/m), with the density-of-states mass. It leaves out capture through excited or hydrogen-like states, other vibrations, Auger capture and light, so a real one can be far larger. The carrier is taken to be in its band, though many oxides trap holes by themselves. A host's atom between the sites, with an empty site beside it, has sometimes just swung aside by about 1 Å, with its bonds whole. A small v is a vacancy.", "notes_with_values_in_HSE06_unless_they_name_another_method": ["In this host HSE06 traps a hole with no defect, about 0.12 eV from its band's edge. So a defect binds one only by as much as its level is deeper than that."], "band_gap_eV": {"HSE06": 2.6, "DD-r²SCAN": 3.52, "HISS": 3.55, "r²SCAN": 1.67}, "level_above_valence_band_eV": {"HSE06": 1.51, "DD-r²SCAN": 2.0, "HISS": 1.97, "r²SCAN": 0.87}, "distance_between_the_minima_u½Å": {"HSE06": 2.63, "DD-r²SCAN": 2.69, "HISS": 2.78, "r²SCAN": 2.49}, "longest_move_of_an_atom_Å": {"HSE06": 0.12, "DD-r²SCAN": 0.12, "HISS": 0.13, "r²SCAN": 0.11}, "part_of_each_relaxation_energy_from_ions_beyond_the_cell_eV": 0.22, "states": [{"charge": 2, "net_spin_μB": 1, "structure_in_HSE06": "One As lies between the sites, with 1 O at 1.78 Å and 3 In at 2.43 to 2.76 Å. A 4-fold site of O is empty, 1.03 Å from the As. Of the host's other atoms, these have drawn apart: O–In from 2.14 to 2.85 Å.", "relaxation_energy_eV": {"HSE06": 0.76, "DD-r²SCAN": 0.81, "HISS": 0.87, "r²SCAN": 0.65}, "phonon_energy_meV": {"HSE06": 26, "DD-r²SCAN": 26, "HISS": 26, "r²SCAN": 24}, "Huang_Rhys_factor": {"HSE06": 24.0, "DD-r²SCAN": 26.0, "HISS": 28.0, "r²SCAN": 21.0}}, {"charge": 1, "net_spin_μB": 0, "structure_in_HSE06": "One As lies 0.94 Å from a 4-fold site of O, with 1 O at 1.86 Å and 3 In at 2.40 to 2.59 Å. Of the host's other atoms, these have drawn apart: O–In from 2.14 to 2.80 Å.", "relaxation_energy_eV": {"HSE06": 0.81, "DD-r²SCAN": 0.85, "HISS": 0.91, "r²SCAN": 0.71}, "phonon_energy_meV": {"HSE06": 27, "DD-r²SCAN": 28, "HISS": 28, "r²SCAN": 26}, "Huang_Rhys_factor": {"HSE06": 25.0, "DD-r²SCAN": 26.0, "HISS": 28.0, "r²SCAN": 22.0}}], "electron_capture": {"reaction": "As_O(+2) + e⁻ → As_O(+1)", "centre": "attractive", "energy_released_eV": {"HSE06": 1.09, "DD-r²SCAN": 1.52, "HISS": 1.57, "r²SCAN": 0.79}, "barrier_rests_on_an_extended_curve_in": "r²SCAN", "barrier_on_the_curves_eV": {"HSE06": 0.03, "r²SCAN": 0.0}, "Marcus's_barrier_eV": {"HSE06": 0.03, "DD-r²SCAN": 0.14, "HISS": 0.13, "r²SCAN": 0.0}, "emitted_light_eV": {"HSE06": 0.29, "DD-r²SCAN": 0.67, "HISS": 0.66, "r²SCAN": 0.08}, "its_width_at_0_K_eV": {"DD-r²SCAN": 0.42, "HISS": 0.44}, "absorbed_light_that_frees_the_carrier_eV": {"HSE06": 1.85, "DD-r²SCAN": 2.33, "HISS": 2.44, "r²SCAN": 1.45}, "doubts_on_the_cross_section": "An attractive centre often captures much faster through its hydrogen-like states.", "direct_multiphonon_cross_section_at_300_K_cm²": {"HSE06": 5.6e-15, "DD-r²SCAN": 3.7e-16, "HISS": 4.8e-16, "r²SCAN": 9.3e-15}, "its_range_among_the_hybrids_in_decades": 1.2, "in_HSE06": {"coupling_eV_per_u½Å": 0.0083, "coupling_taken_at": "As_O(+1)", "Sommerfeld_factor_at_300_K": 14.0, "coefficient_at_300_K_cm³_per_s": 1.4e-07, "cross_section_cm²": {"150 K": 9e-15, "450 K": 4.1e-15}, "its_activation_energy_near_300_K_eV": -0.02}}, "hole_capture": {"reaction": "As_O(+1) + h⁺ → As_O(+2)", "centre": "repulsive", "energy_released_eV": {"HSE06": 1.51, "DD-r²SCAN": 2.0, "HISS": 1.97, "r²SCAN": 0.87}, "barrier_rests_on_an_extended_curve_in": "DD-r²SCAN and HISS", "barrier_on_the_curves_eV": {"r²SCAN": 0.02}, "Marcus's_barrier_eV": {"HSE06": 0.17, "DD-r²SCAN": 0.41, "HISS": 0.33, "r²SCAN": 0.01}, "emitted_light_eV": {"HSE06": 0.75, "DD-r²SCAN": 1.19, "HISS": 1.11, "r²SCAN": 0.22}, "its_width_at_0_K_eV": {"HSE06": 0.39, "DD-r²SCAN": 0.41, "HISS": 0.42}, "absorbed_light_that_frees_the_carrier_eV": {"HSE06": 2.32, "DD-r²SCAN": 2.85, "HISS": 2.89, "r²SCAN": 1.58}, "doubts_on_the_cross_section": "A point charge overstates the repulsion of so heavy or weakly screened a carrier.", "direct_multiphonon_cross_section_at_300_K_cm²": {"HSE06": 4.8e-24, "DD-r²SCAN": "under 1e-24", "HISS": "under 1e-24", "r²SCAN": 5.7e-22}, "in_HSE06": {"coupling_eV_per_u½Å": 0.0024, "coupling_taken_at": "As_O(+2)", "Sommerfeld_factor_at_300_K": 3.1e-06, "coefficient_at_300_K_cm³_per_s": 2.5e-17, "cross_section_cm²": {"150 K": "under 1e-24", "450 K": 8.4e-23}, "its_activation_energy_near_300_K_eV": 0.19}}, "agreement_between_methods": {"the_level_lies": {"in the gap's upper half": "HSE06, DD-r²SCAN, HISS and r²SCAN"}, "the_lower_barrier_on_the_curves_is": {"the electron's": "HSE06, DD-r²SCAN and HISS", "neither, within 0.05 eV or both too high": "r²SCAN"}, "the_electron's_capture_is": {"inverted": "HSE06, DD-r²SCAN, HISS and r²SCAN"}, "the_hole's_capture_is": {"inverted": "HSE06, DD-r²SCAN, HISS and r²SCAN"}, "range_of_λ_among_the_hybrids_as_percent_of_its_mean": 13}, "atoms_in_HSE06": {"orbital_that_takes_the_carrier": "By Löwdin's projections at x = 0.5 and one k-point, which can make like atoms differ, it has 53% on As1 (mostly p) and 6% on O1 (mostly p), and 1% on the half of the atoms that is furthest from the defect.", "bonds_and_near_distances_that_change_most_Å_from_+2_to_+1": ["In4–As1 2.761 → 2.586", "In1–As1 2.699 → 2.580", "In4–O2 2.206 → 2.284", "O1–As1 1.782 → 1.855", "In5–O5 2.187 → 2.114", "In4–O4 2.240 → 2.304"], "columns": "atom | place at x = 0, in Å from the defect's middle | move to x = 1, in Å | moments at x = 0 and 1, in μB | Bader charges likewise", "nearest_atoms": ["As1 | -0.39 -0.08 0.33 | 0.04 -0.02 -0.10 | 0.53 0.00 | 0.23 -0.14", "O1 | -1.69 -0.19 1.54 | -0.01 -0.03 -0.04 | 0.08 0.00 | -1.25 -1.26", "In1 | 1.92 -1.44 0.68 | -0.07 0.07 0.06 | 0.05 0.00 | 1.86 1.79", "In2 | 1.91 1.39 -1.63 | -0.01 -0.01 0.01 | 0.01 0.00 | 1.92 1.92", "In3 | -0.71 2.31 0.60 | 0.03 -0.07 0.02 | 0.02 0.00 | 1.69 1.68", "In4 | -0.48 -1.48 -2.06 | -0.04 0.05 0.07 | 0.06 0.00 | 1.88 1.82", "O2 | 0.79 0.13 -2.88 | 0.02 0.03 -0.06 | 0.02 0.00 | -1.29 -1.30", "O3 | 3.02 -0.26 -0.77 | 0.02 0.01 0.00 | 0.01 0.00 | -1.30 -1.30", "O4 | 0.83 -2.72 -0.73 | -0.01 -0.05 0.04 | 0.01 0.00 | -1.30 -1.31", "O5 | -1.96 -2.32 -0.78 | -0.05 -0.09 -0.02 | 0.05 0.00 | -1.30 -1.31", "In5 | -3.29 -3.86 -1.58 | -0.02 -0.03 -0.01 | 0.00 0.00 | 1.97 1.97"]}, "curves_in_HSE06": {"columns": "x | Q in u½Å | the cell's energy in eV above its own minimum, of As_O(+2) | of As_O(+1). Brackets mark a point that the curve leaves out, as one charge's electrons are changing their state there or before it, and a dash one that wasn't obtained.", "points": ["-2.21 | -5.81 | 2.581 | –", "-1.61 | -4.24 | 1.396 | (3.074)", "-1.06 | -2.77 | 0.599 | (2.168)", "-0.51 | -1.34 | 0.140 | 1.283", "0.00 | 0.00 | 0.000 | 0.583", "0.25 | 0.66 | 0.034 | 0.332", "0.50 | 1.31 | 0.134 | 0.149", "0.75 | 1.97 | 0.302 | 0.038", "1.00 | 2.63 | 0.534 | 0.000", "1.48 | 3.90 | 1.162 | 0.145", "1.98 | 5.20 | (1.984) | 0.608", "2.47 | 6.51 | – | 1.408", "2.99 | 7.85 | – | 2.610"]}, "host_crystal": {"primitive_cell_Å": ["5.0785 5.0785 5.0785", "5.0785 -5.0785 -5.0785", "-5.0785 5.0785 -5.0785"], "supercell_matrix": [[-1, 1, 0], [-1, -1, -2], [-1, -2, -1]], "nearest_image_Å": 14.4, "means_over_directions_in_r²SCAN": {"optical_permittivity": 4.31, "static_permittivity": 10.5, "mean_longitudinal_optical_phonon_meV": 70}, "masses_of_one_band_and_valley_in_HSE06": {"electron": {"density_of_states": 0.22, "harmonic_mean": 0.22}, "hole": {"density_of_states": 5.0, "harmonic_mean": 4.4}}}, "notes_on_the_results": {"notes_with_values_in_HSE06_unless_they_name_another_method": ["In As_O(+2), As has left its site.", "As_O(+2) is never the lowest charge (a negative U), by at least 0.47 eV: +3 and +1 are equal at 1.98 eV from the valence band's edge."]}, "run_times": ["HSE06 relaxation and search for lower electronic states in our DFT code, 3 runs (160 atoms): 22 to 28 s each on one H100.", "HSE06 in our DFT code: both charges' relaxations, the points of both curves, and the searches for lower electronic states (160 atoms): 205 s on one H100.", "HSE06 relaxation of the perfect supercell, and band edges in the primitive cell, in our DFT code (160 atoms): 18 s on one H200.", "HSE06 electron–phonon couplings with the band edges in our DFT code (160 atoms): 254 s on one H100.", "DD-r²SCAN in our DFT code: both charges' relaxations, the points of both curves, and the searches for lower electronic states (160 atoms): 264 s on one H100.", "DD-r²SCAN relaxation of the perfect supercell, and band edges in the primitive cell, in our DFT code (160 atoms): 17 s on one H100.", "HISS in our DFT code: both charges' relaxations, the points of both curves, and the searches for lower electronic states (160 atoms): 259 s on one H100.", "HISS relaxation of the perfect supercell, and band edges in the primitive cell, in our DFT code (160 atoms): 38 s on one H200.", "r²SCAN in our DFT code: both charges' relaxations, the points of both curves, and the searches for lower electronic states (160 atoms): 988 s on 32 vCPUs (AMD EPYC 9755).", "r²SCAN relaxation of the perfect supercell, and band edges in the primitive cell, in our DFT code (160 atoms): 28 s on 32 vCPUs (AMD EPYC)."]}